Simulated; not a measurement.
{"formula": "RuP", "space_group": "Pnma", "property": "electric field gradients and quadrupole couplings", "method": {"name": "r²SCAN", "program": "dft", "known_error": "In our tests on 74 crystals, none a known magnet or with a U, 83 quadrupole couplings lay typically 10% from the measured ones, but small ones can be far off, and in four salts with nearly degenerate d orbitals Fe's Mössbauer splittings were mostly 1.6 to 3 times too large."}, "notes": ["The gradients are for atoms at rest. Vzz is the tensor's principal value of largest size. A coupling is the size of eQVzz/h, for the isotope's tabulated quadrupole moment Q (Stone, IAEA, INDC(NDS)-0833, 2021).", "The gradients are those of the magnetic state, whose order, uneven filling of the orbitals or slight distortion can give a site a gradient or an asymmetry that the structure's symmetry forbids. Where it makes a site's atoms differ, the largest is given. An NQR line leaves out the hyperfine field of that order, which would split it."], "caution": "Some of these results are doubtful; see the notes after them.", "structure": {"cell": {"a": 5.527, "b": 3.183, "c": 6.129}, "sites": [["Ru", "4c", 0.0122, 0.25, 0.2068], ["P", "4c", 0.3102, 0.25, 0.9341]], "relaxed_in": "r²SCAN", "starting_structure": "a calculated one from the Materials Project"}, "values": {"sites": {"Ru": {"Vzz_1e21_V_per_m2": 6.62, "asymmetry": 0.74, "Vzz_axis": "along b", "isotope": "101Ru", "quadrupole_coupling_size_MHz": 73.7, "highest_NQR_line_MHz": 20.4}, "P": {"Vzz_1e21_V_per_m2": -5.77, "asymmetry": 0.47}}}, "ground_state": {"method": "r²SCAN", "program": "dft", "energy_above_hull_meV_per_atom": 0, "magnetic_order": "antiferromagnetic"}, "notes_on_the_results": {"notes": ["By Löwdin's projections, Ru's d orbitals hold 7.45 electrons, and dxy + dx²−y² − (dxz + dyz)/2 − dz² is −0.01, with z along the axis of Vzz. These counts move charge from anions to cations, so they compare only between sites with like neighbours, and to about 0.03 electron. A positive imbalance makes Vzz more positive, but uneven p orbitals, which aren't counted, often outweigh it.", "At P, a coarser mesh of k-points may change the gradient by up to a quarter, or by 0.04 × 10²¹ V/m² where it is small.", "The remaining notes are on the crystal's structure and ground state.", "DFT often gives a metal weak moments that the real one lacks, so this one's may not be real."]}, "run_times": {"this_property": ["r²SCAN single point with electric field gradients, 2 runs (8 atoms, spin-polarised): 40 s (1,728 k-points) and 83 s (3,696 k-points) on 16 vCPUs (AMD EPYC).", "r²SCAN single point (8 atoms, 792 k-points, spin-polarised): 31 s on 16 vCPUs (AMD EPYC).", "Together these used 41 vCPU-minutes."]}}